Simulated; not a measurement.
{"formula": "Gd6WO12", "space_group": "R-3", "property": "band gap", "method": {"name": "HSE06, without phonons or spin–orbit coupling, but for the values that name the coupling", "program": "dft", "known_error": "In our tests on 35 oxides of early transition metals to which it gave over 4 eV, HSE06's gap was always wider than the measured one, mostly an edge of absorption, by 1.0 eV on average."}, "notes": ["HSE06's band edges were sought on its k-mesh, at points where the ground state's bands lie at or near their edges, and where its own levels pointed to a narrower gap. So a place that symmetry doesn't fix is usually taken from those bands, and is only rough.", "That is with the moments along c, and is only an estimate, since a magnet's band edges may be other states in the two methods.", "Coordinates of k are in the reciprocal axes of the conventional cell.", "The remaining notes are on the crystal's structure and ground state.", "r²SCAN can choose the wrong magnetic order, or give one to a crystal that really has none."], "values": {"band_gap_eV": 4.39, "gap_type": "indirect", "valence_top_at": "near k = (0.4, −0.37, 0.25)", "conduction_bottom_at": "near k = (0.03, 0.92, 0.07)", "least_direct_gap_eV": 4.45, "least_direct_gap_at": "near k = (0.55, 0.3, 0.11)", "band_gap_with_spin_orbit_eV": 4.27}, "structure": {"cell": {"a": 9.896, "c": 9.472}, "sites": [["Gd", "18f", 0.0441, 0.2558, 0.6448], ["W", "3a", 0, 0, 0], ["O", "18f", 0.034, 0.2242, 0.4013], ["O", "18f", 0.0386, 0.1808, 0.8893]], "relaxed_in": "r²SCAN", "starting_structure": "a calculated one from the Materials Project"}, "ground_state": {"method": "r²SCAN", "program": "dft", "energy_above_hull_meV_per_atom": 0, "band_gap_eV": 3.25, "band_gap_with_spin_orbit_eV": 3.13, "magnetic_order": "antiferromagnetic"}, "notes_on_the_results": {"notes": ["The gap with spin–orbit coupling is HSE06's, less the 0.12 eV that the coupling takes from the gap in r²SCAN on this structure."]}, "run_times": {"this_property": ["HSE06 single point with band energies (19 atoms, 3×3×3 k-mesh, bands at 5 k-points, spin-polarised): 5.1 min on 16 vCPUs (AMD EPYC)."]}}